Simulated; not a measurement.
{"material": "amorphous Ti₀.₇Al₀.₃O₁.₈₅ on Si₃Ge", "family": "amorphous insulators on silicon, germanium and other cubic channels", "design": {"channel": "Si3Ge", "host": "Ti", "guest": "Al", "share": 0.3, "nitrogen": 0}, "what": "band alignment of amorphous Ti₀.₇Al₀.₃O₁.₈₅ and Si₃Ge(001), as the mean of 10 stacks", "method": "A stack is periodic, with two abrupt interfaces on Si₃Ge(001), and has no native oxide, interlayer or hydrogen. No fixed charge is added. The insulator has just enough extra anions to take the electrons of the faces' cut bonds. The channel is an unstrained, ordered cell of eight atoms, and not a random alloy. The insulator was melted and quenched between the faces by the learned potential PET-MAD, with every mass set to 25 u, under restraints that keep the channel whole, its back bonds free of anions, the anions apart and the film unpolarised. Then r²SCAN relaxed it for up to about eight steps at one k-point, with the channel's inner planes held, and lined up the two sides by the potentials at their atoms. The insulator's edges are medians over 6 cells of the glass alone, which PET-MAD quenched and r²SCAN relaxed. They are from PBE0 with 1/ε∞ of exact exchange, in one snapshot of PET-MAD's zero-point and 300 K vibrations. The channel's edges are HSE06's at r²SCAN's lattice, with the valence edge raised as spin–orbit coupling raises r²SCAN's. The code is our DFT code, but for the channel's lattice and spin–orbit shift and the glass's ε∞, which are VASP's. VASP is version 6.6.1, in our patched build r9 for the channel, and our patched build r10 for the permittivity. Stacks and cells of the glass are tested by their structures, with limits of our own, and those that fail are left out of the means. A stack fails if no chain of bonds leads through its insulator, if it holds a molecule of N₂, or if it partly crystallised. A cell of the glass fails for either of the last two reasons, and also counts as partly crystallised if neighbouring cations' bond-order vectors q₆ overlap by over 0.5 on average. One with a bond between two anions is also run in r²SCAN on 2×2×2 k-points, and fails unless it has a gap of at least 0.5 eV there. Any that fail several tests are counted under only one. The method's own check against measurements was made without these tests. In 5 of the 6 cells of the glass that count, the conduction edge passes over a different number of empty levels in the snapshot than at rest, so its shift with the vibrations is partly a change of level. PET-MAD gives forces in two ways, as the gradient of its energy and by a quicker direct prediction, which needn't agree with it. The glass alone was quenched with the gradient. The stacks, and the glasses in the method's own check against measurements, were quenched with the direct forces. On average, the middles of the stacks' films are 102% as dense as the glass. In 1 of the 10 stacks that count, the potential bends inside the channel as if that had lost electrons to the film. The optical permittivity is from r²SCAN in VASP.", "check_against_measurements": {"summary": "This method failed its check, against internal photoemission from one group on 12 channels and photoemission from seven groups on silicon. Between channels, a change in the insulator's conduction edge over the channel's valence edge was 0.68 eV off (root mean square), where 0.5 was allowed and predicting no change gives 0.70. A change of insulator was 0.69 eV off for electrons, against 0.64, and 0.87 for holes, against 0.92. Without silica, both were about twice as far off as predicting no change. Against internal photoemission, the conduction edges of insulators other than silica lay 0.5 eV too low on silicon, on average, and 0.5 eV too high on germanium. Barriers for holes were 0.7 eV too high on average, and Al₂O₃'s and HfO₂'s on silicon 0.9 to 2.3 eV too high. Nine of the alloy channels weren't compared, SiGe among them. The channel's gap, which the barrier for electrons subtracts, is unchecked, as are the density, the permittivity and the bonds.", "properties": {}}, "caveats": ["The potential feels no long-range field, and it sets where the ions near the interface end up, and so the interface's dipole. Melting eight pairs again in r²SCAN moved their mean barriers by up to 0.7 eV, and the standard errors leave that out.", "A stack has a gap if r²SCAN gives it over 0.3 eV at its one k-point. The others are averaged in, and the mean is unsound if they are the majority.", "By our own rule, a cell is partly crystallised if its cations' strongest Bragg peak is over half a perfect crystal's. Glassy ones have 0.15 to 0.4 of it, and some lie between.", "The hybrid's gaps of these glasses can miss those of real films by about 2 eV either way. Silica's is 9.9 eV against a measured 8.9 (Afanas'ev and Stesmans, 2000)."], "against_photoemission": "This very pair wasn't compared. In the check's TiO₂ on Si, the barrier for holes is 1.13 eV above one group's measured value. This design may miss by another amount.", "percent_of_stacks_with_a_gap": 20.0, "channel_gap_ev": 0.915, "values": {"electron_barrier_ev": null, "hole_barrier_ev": null, "insulator_gap_ev": 5.318, "density_g_cm3": 3.023, "optical_permittivity": 3.773}, "standard_errors_of_sampling": {"electron_barrier_ev": 0.123, "hole_barrier_ev": 0.133, "insulator_gap_ev": 0.141, "density_g_cm3": 0.06, "optical_permittivity": 0.064}, "standard_deviation_between_stacks_ev": 0.292, "with_the_glass_edges_from": {"r2scan": {"electron_barrier_ev": null, "hole_barrier_ev": null}, "hse06": {"electron_barrier_ev": null, "hole_barrier_ev": null}, "dielectric_dependent_pbe0_at_rest": {"electron_barrier_ev": null, "hole_barrier_ev": null}}, "tests_of_the_structures": {"stacks": {"calculated": 10, "passed": 10}, "cells_of_the_glass": {"calculated": 6, "passed": 6}}, "definitions": "The barrier for holes is the channel's valence edge less the insulator's, and that for electrons is the insulator's conduction edge less the channel's. By our own rule, the glass's valence edge passes over one filled level for every 20 anions, which in oxides usually puts it 0.2 to 0.7 eV under the highest, and with nitrogen can put it further. Its conduction edge passes over up to as many empty levels that are spread over fewer than ten atoms.", "notes_on_the_results": {"why_null": "Most of this design's stacks have no gap, so charge can cross their interfaces and pin the line-up. The mean barriers are left null, as are those of each stack with no gap."}, "run_times": ["r²SCAN and HSE06 on the channel's crystal in our DFT code (8 atoms): 120 s on 16 vCPUs (Intel Xeon).", "melt and quench of the insulator on the channel with PET-MAD, 10 runs (218 atoms): 597 to 5,434 s each on 16 vCPUs (AMD EPYC, Intel Xeon).", "r²SCAN relaxation of the stack in our DFT code, 10 runs (218 atoms): 135 to 480 s each on 16 vCPUs (AMD EPYC, Intel Xeon).", "melt, quench and vibrations of the glass with PET-MAD, on its energy's gradient, 6 runs (114 atoms): 4,438 to 4,756 s each on 4 vCPUs (AMD EPYC).", "r²SCAN relaxation of the glass in our DFT code, 6 runs (114 atoms): 216 to 550 s each on 16 vCPUs (AMD EPYC, Intel Xeon).", "levels of the glass in our DFT code, once with HSE06 and twice with dielectric-dependent PBE0, 6 runs (114 atoms): 362 to 529 s each on 16 vCPUs (AMD EPYC, Intel Xeon)."]}